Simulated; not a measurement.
{"formula": "K2Y2NpSe6", "space_group": "C2/m", "property": "magnetic ground state among collinear orders", "method": {"name": "r²SCAN+rVV10", "program": "dft", "known_error": "On compounds of Ce, Yb and the actinides in our tests, it told rightly whether a magnet has a net moment or is an antiferromagnet in 29 of 41, and gave moments to 30 of 43 that have no magnetic order."}, "notes": ["The moments are spins alone, and a site's is that within a sphere whose radius is about 0.4 of its atom's shortest bond.", "A label such as Se1 counts that element's sites, in the structure's order.", "The values with spin–orbit coupling rest on a further run, with no atom moved and the spins started along c. All the others leave it out. A small change in an actinide's spin doesn't show that the coupling matters little.", "A partly filled 5f shell has several states in r²SCAN, and a calculation can end in one that is up to 0.1 eV per atom above the lowest, with another gap and another ranking of the magnetic orders.", "The moments on neptunium are the spins alone, without the orbital moment, which opposes the spin and is usually as large or larger. The real moments on neptunium, and their order, may be quite different, or they may vanish.", "r²SCAN puts the filled 5f levels of neptunium too high and the empty ones too low, so the real gap may be much wider than r²SCAN's.", "With spin–orbit coupling a gap in r²SCAN+rVV10 is usually too narrow, so it needn't be nearer the real one than the gap without.", "The nearest spins form triangles, whose three spins can't all be opposed. So a non-collinear order, which this search leaves out, may be lower."], "caution": "Some of these results are doubtful; see the notes after them.", "values": {"magnetic_order": "antiferromagnetic", "kind_of_order_is_decided_in_this_method": true, "net_moment_μB_per_formula_unit": 0.0, "site_moments_μB": {"Np": [3.05, -3.05], "Se1": [0.03, -0.03], "Se2": [0.03, -0.03]}, "with_spin_orbit": {"sizes_of_spin_moments_μB": {"Np": 2.89}}, "without_it_on_the_same_k_points": {"sizes_of_spin_moments_μB": {"Np": 3.05}}, "list_of_orders": [{"order": "the ground state's order (spins opposed in 2/3 of the Np–Np pairs at 7.17 Å and none at 8.04 Å)", "energy_meV_per_magnetic_atom": -1.6}, {"order": "spins opposed in 2/3 of the Np–Np pairs at 7.17 Å and all at 8.04 Å", "energy_meV_per_magnetic_atom": -1.1}, {"order": "spins opposed in none of the Np–Np pairs at 7.17 Å and all at 8.04 Å", "energy_meV_per_magnetic_atom": 0.0}, {"order": "parallel spins", "energy_meV_per_magnetic_atom": 0}]}, "structure": {"cell": {"a": 7.175, "b": 12.411, "c": 8.04, "beta": 107.49}, "sites": [["K", "4g", 0, 0.1684, 0], ["Y", "4h", 0, 0.3335, 0.5], ["Np", "2c", 0, 0, 0.5], ["Se", "4i", 0.2602, 0, 0.296], ["Se", "8j", 0.2335, 0.1647, 0.7044]], "relaxed_in": "r²SCAN+rVV10", "starting_structure": "a calculated one from the Alexandria database"}, "ground_state": {"method": "r²SCAN+rVV10", "program": "dft", "energy_above_hull_meV_per_atom": 22}, "notes_on_the_results": {"notes": ["By their coarse meshes of k-points, the list's energies can be several meV off.", "Spins are opposed in 2/3 of the Np–Np pairs at 7.17 Å and in none at 8.04 Å. The spins form alternating (010) layers, 6.2 Å apart. With its spins parallel, the net moment is 3.00 μB per formula unit, which counts the spin outside the spheres too.", "This is the lowest state found from six collinear starts. The list's distances and energies, per Np, are from rougher runs with fewer k-points, on the structure relaxed from parallel spins. With the full k-points, and relaxed only where that promised a gain, this state lies 1.0 meV per Np below parallel spins. Relaxing this order promised next to no gain, so its structure is the one to which the parallel start relaxed. The list leaves out further states, from +71 up.", "The ground state's band edges weren't searched for again with spin–orbit coupling, so its gap with that may be too wide."]}}